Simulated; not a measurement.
{"formula": "Cr2IrC", "space_group": "P6_3/mmc", "property": "magnetic ground state among collinear orders", "method": {"name": "r²SCAN", "program": "dft", "known_error": "On metals of V to Ni other than oxides and halides in our tests, it told rightly whether a magnet has a net moment or is an antiferromagnet in 82 of 96, made strong magnets' net moments 14% too large on average, and gave moments to 13 of 22 that have no magnetic order. Its competing phases and elements may have used any of our builds. Put on one zero, their energies agreed within 0.13 meV per atom in nine of ten, but about one magnetic run in fifty ended in another state."}, "notes": ["The moments are spins alone, and a site's is that within a sphere whose radius is about 0.4 of its atom's shortest bond.", "The values with spin–orbit coupling rest on a further run, with no atom moved and the spins started along c. All the others leave it out.", "r²SCAN puts the magnetic metals Cr, Fe and Co too low in energy beside many of their compounds, so one that has been made can seem unstable, most of all where that element is among its competing phases.", "Plain r²SCAN's moments in the antiferromagnetic metals that we tested were about right where the measured ones are large, but 1 to 2 μB too high where those are about 2 μB or less. Plain r²SCAN also gives moments, small or large, to many metals that have no magnetic order."], "caution": "Some of these results are doubtful; see the notes after them.", "structure": {"cell": {"a": 2.791, "c": 13.106}, "sites": [["Cr", "4f", "1/3", "2/3", 0.588], ["Ir", "2c", "1/3", "2/3", 0.25], ["C", "2a", 0, 0, 0]], "relaxed_in": "r²SCAN", "starting_structure": "a calculated one, made by putting other elements into a structure from the Materials Project or the Crystallography Open Database and relaxing it with the learned potential PET-OMat"}, "values": {"magnetic_order": "antiferromagnetic", "kind_of_order_is_decided_in_this_method": true, "net_moment_μB_per_formula_unit": 0.0, "site_moments_μB": {"Cr": [1.48, -1.48], "Ir": [0.06, -0.06]}, "with_spin_orbit": {"sizes_of_spin_moments_μB": {"Cr": 1.49}}, "without_it_on_the_same_k_points": {"sizes_of_spin_moments_μB": {"Cr": 1.49}}, "list_of_orders": [{"order": "the ground state's order (spins opposed in 2/3 of the Cr–Cr pairs at 2.79 Å, 1/3 at 2.81 Å and none at 4.25 Å)", "energy_meV_per_magnetic_atom": -140}, {"order": "spins opposed in 2/3 of the Cr–Cr pairs at 2.79 Å, 1/3 at 2.81 Å and all at 4.25 Å", "energy_meV_per_magnetic_atom": -131}, {"order": "spins opposed in none of the Cr–Cr pairs at 2.79 Å, all at 2.81 Å and all at 4.25 Å", "energy_meV_per_magnetic_atom": -107}, {"order": "spins opposed in 2/3 of the Cr–Cr pairs at 2.79 Å, 2/3 at 2.81 Å and all at 4.25 Å", "energy_meV_per_magnetic_atom": -102}, {"order": "parallel spins (1.1 μB on Cr)", "energy_meV_per_magnetic_atom": 0}]}, "ground_state": {"method": "r²SCAN", "program": "dft", "energy_above_hull_meV_per_atom": 63}, "notes_on_the_results": {"notes": ["By their coarse meshes of k-points, the list's energies can be several meV off.", "Spins are opposed in 2/3 of the Cr–Cr pairs at 2.79 Å and in 1/3 at 2.81 Å.", "This is the lowest state found from 23 collinear starts. The list's distances and energies, per Cr, are from rougher runs with fewer k-points, on one structure close to the final one. With the two compared states relaxed and with the full k-points, this state lies 94 meV per Cr below the state without moments. The list leaves out further states, from −73 up.", "In its magnetic order, a distortion shifts atoms by up to 0.04 Å, which is averaged out in the structure that is given."]}}